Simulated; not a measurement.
{"formula": "CsAc(TeO3)2", "space_group": "C2/c", "property": "orbital make-up of the electronic states", "method": {"name": "r²SCAN, with Löwdin's projections of the states", "program": "our DFT code", "known_error": "In our tests on 61 crystals, our DFT code and VASP agreed within 0.05 eV on a centre and 1 point on a share nine times in ten, but another choice of orbitals often changes a share by 10 to 60% of itself, and typically moves a centre by 0.1 eV, or by 0.3 for an early metal's d and 0.7 for a metal's p."}, "notes": ["Our DFT code projects the states on free atoms' orbitals, made orthogonal by Löwdin's method, and our own script averages over energy, so counts and shares are approximate.", "A shell's centre is the mean energy of the middle 80% of its filled states, over all its element's atoms, and its marks are the means around their 10% and 90% points. Its count includes its share of the bonds, so a formally empty shell has one too.", "What a shell has below the lowest energy that is counted, as in the 2s bands of N, O and F, is left out, so its count can be short.", "Energies are from the valence-band top, and states are counted down to −12 eV, or −17 for Cs 5p and Te 5s. A shell may have gaps between its marks, so its centre is a mean and needn't be a level. Weight in a distant band can pull a mark far out, and the centre too.", "The shares of the highest filled and the lowest empty state are means over any states that are degenerate with them. Those within 0.3 eV can differ, since a flatter band nearby can outweigh that state.", "The rest of the states lies in shells that aren't named, such as most elements' outer s, or in no orbital, as between the atoms. Most metals' empty p shells aren't projected on, so their neighbours' counts and shares take in part of that weight.", "The empty d shell of Cs isn't projected on, so the other atoms' shares take in part of that weight.", "The d shell of Ac is wide enough to take in part of the neighbours' states, so its weight in the filled states can be too high.", "The f shell of Ac is empty in the free atom, so its count is mixed in from other states, and its weight in the filled states depends much on the projection.", "These states are calculated without spin–orbit coupling, which would split Cs 5p and Te 5p.", "The remaining notes are on the crystal's structure and ground state.", "The gap in r²SCAN is typically 20 to 30% too narrow, by our tests."], "values": {"filled_shells": {"Cs 5p": {"electrons_per_atom": 6.0, "centre_eV": -6.51, "lower_mark_eV": -6.6, "upper_mark_eV": -5.8}, "Ac 6d": {"electrons_per_atom": 1.0, "centre_eV": -2.75, "lower_mark_eV": -5.4, "upper_mark_eV": -1.0}, "Ac 5f": {"electrons_per_atom": 0.4, "centre_eV": -2.27, "lower_mark_eV": -6.2, "upper_mark_eV": -0.7}, "Te 5s": {"electrons_per_atom": 1.2, "centre_eV": -7.92, "lower_mark_eV": -9.4, "upper_mark_eV": -0.9}, "Te 5p": {"electrons_per_atom": 2.0, "centre_eV": -3.75, "lower_mark_eV": -5.4, "upper_mark_eV": -1.1}, "O 2p": {"electrons_per_atom": 4.9, "centre_eV": -1.96, "lower_mark_eV": -4.6, "upper_mark_eV": -0.6}}, "shares_within_0.3_eV_of_the_valence_band_top_percent": {"O 2p": 74, "Te 5p": 10, "Te 5s": 10, "Ac 6d": 1, "Ac 5f": 1, "the rest": 5}, "shares_within_0.3_eV_of_the_conduction_band_bottom_percent": {"Te 5p": 50, "O 2p": 26, "Ac 6d": 4, "Te 5s": 2, "Ac 5f": 1, "the rest": 17}, "shares_of_the_highest_filled_state_percent": {"O 2p": 70, "Te 5p": 15, "Te 5s": 11, "the rest": 4}, "shares_of_the_lowest_empty_state_percent": {"Te 5p": 48, "O 2p": 25, "Ac 6d": 6, "Te 5s": 2, "Ac 5f": 1, "the rest": 19}}, "structure": {"cell": {"a": 9.234, "b": 11.583, "c": 8.088, "beta": 104.56}, "sites": [["Cs", "4e", 0, 0.1703, 0.25], ["Ac", "4e", 0, 0.5641, 0.25], ["Te", "8f", 0.2009, 0.1175, 0.8238], ["O", "8f", 0.0921, 0.3908, 0.0689], ["O", "8f", 0.1814, 0.2688, 0.7439], ["O", "8f", 0.2247, 0.0329, 0.6368]], "relaxed_in": "r²SCAN", "starting_structure": "a calculated one from the Alexandria database"}, "ground_state": {"method": "r²SCAN", "program": "our DFT code", "energy_above_hull_meV_per_atom": 9, "magnetic_order": "none"}, "notes_on_the_results": {"notes": ["The highest energy at which Cs 5p holds most of the states is −6.39 eV, and the next band begins 1.55 eV above that."]}, "run_times": {"this_property": ["Our DFT code, r²SCAN single point with density of states (20 atoms, 4×4×4 k-mesh, 448-point k-mesh for the density of states): 88 s on 16 vCPUs (Intel Xeon)."]}}